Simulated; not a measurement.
{"formula": "V6Ga2N", "space_group": "I4/mmm", "property": "orbital make-up of the electronic states", "method": {"name": "r²SCAN, with Löwdin's projections of the states", "program": "our DFT code", "known_error": "In our tests on 61 crystals, our DFT code and VASP agreed within 0.05 eV on a centre and 1 point on a share nine times in ten, but another choice of orbitals often changes a share by 10 to 60% of itself, and typically moves a centre by 0.1 eV, or by 0.3 for an early metal's d and 0.7 for a metal's p."}, "notes": ["Our DFT code projects the states on free atoms' orbitals, made orthogonal by Löwdin's method, and our own script averages over energy, so counts and shares are approximate.", "A shell's centre is the mean energy of the middle 80% of its filled states, over all its element's atoms, and its marks are the means around their 10% and 90% points. Its count includes its share of the bonds, so a formally empty shell has one too.", "What a shell has below the lowest energy that is counted, as in the 2s bands of N, O and F, is left out, so its count can be short.", "Energies are from the Fermi level, and states are counted down to −12 eV, or −17 for Ga 4s. A shell may have gaps between its marks, so its centre is a mean and needn't be a level. Weight in a distant band can pull a mark far out, and the centre too.", "Densities of states are of both spins, and are converged to about 5%, except beside narrow peaks and in dips. Those at the Fermi level are averaged over about 0.1 eV, so beside a steep edge they take in its tail.", "The rest of the states lies in shells that aren't named, such as most elements' outer s, or in no orbital, as between the atoms. Most metals' empty p shells aren't projected on, so their neighbours' counts and shares take in part of that weight.", "The remaining notes are on the crystal's structure and ground state.", "r²SCAN can give a metal moments that are too large, or that the real one lacks, and can choose the wrong order."], "values": {"filled_shells": {"V 3d": {"electrons_per_atom": 3.9, "centre_eV": -1.86, "lower_mark_eV": -4.8, "upper_mark_eV": -0.5}, "Ga 4s": {"electrons_per_atom": 1.2, "centre_eV": -7.45, "lower_mark_eV": -8.8, "upper_mark_eV": -4.9}, "Ga 4p": {"electrons_per_atom": 2.6, "centre_eV": -3.05, "lower_mark_eV": -5.7, "upper_mark_eV": -1.4}, "N 2p": {"electrons_per_atom": 4.1, "centre_eV": -6.01, "lower_mark_eV": -6.9, "upper_mark_eV": -3.2}}, "states_at_the_fermi_level_per_eV_per_atom": 0.59, "mean_states_per_eV_per_atom_in_ranges_from_the_fermi_level": {"−1.5 to 0 eV": 0.83, "−0.3 to 0 eV": 0.67, "0 to 0.3 eV": 0.62, "0 to 1.5 eV": 0.93}, "shares_at_the_fermi_level_percent": {"V 3d": 88, "Ga 4p": 5, "N 2p": 2, "the rest": 4}, "states_at_the_fermi_level_per_eV_per_atom_of_its_element": {"V 3d": 0.78, "Ga 4s": 0.011, "Ga 4p": 0.14, "N 2p": 0.1}}, "structure": {"cell": {"a": 5.797, "c": 6.813}, "sites": [["V", "4e", 0, 0, 0.2848], ["V", "8h", 0.2485, 0.2485, 0], ["Ga", "4d", 0, 0.5, 0.25], ["N", "2a", 0, 0, 0]], "relaxed_in": "r²SCAN", "starting_structure": "a calculated one, made by putting other elements into a structure from the Materials Project or the Crystallography Open Database and relaxing it with the learned potential PET-OMat"}, "ground_state": {"method": "r²SCAN", "program": "our DFT code", "energy_above_hull_meV_per_atom": 12, "magnetic_order": "antiferromagnetic"}, "notes_on_the_results": {"notes": ["Within 1.5 eV of the Fermi level the density of states, per eV and atom and averaged over about 0.1 eV, is highest (1.62) at −1.25 eV. It stays above half of that from −1.98 to −1.02 eV, which reaches beyond those 1.5 eV. Within 1.5 eV of the Fermi level it is lowest (0.40) at −0.55 eV."]}, "run_times": {"this_property": ["Our DFT code, r²SCAN single point with density of states (18 atoms, 180 k-points, 1,440-point k-mesh for the density of states, spin-polarised): 81 s on 16 vCPUs (AMD EPYC)."]}}